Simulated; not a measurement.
{"formula": "Sr3Ga4", "space_group": "Cmcm", "property": "plasma frequency and Fermi velocity", "method": {"name": "r²SCAN", "program": "The DFT code and BoltzTraP2 26.3.1", "known_error": "In our tests on 28 metals, its plasma frequencies missed the measured ones by 13% in the median and were mostly too high, most of all in the magnets Fe and FeSn, at 1.7 and 2.6 times the measured."}, "notes": ["BoltzTraP2 interpolated the bands from 700 irreducible k-points. The sums over the Fermi surface are at 300 K, without spin–orbit coupling. The plasma frequency is Drude's, unscreened. All electrons are taken to have one mean free path λ, which isn't calculated. Correlations that make electrons heavier are left out."], "values": {"plasma_frequency_eV": 2.81, "rms_fermi_velocity_1e5_m_per_s": 3.94, "resistivity_times_mean_free_path_1e-16_ohm_m2": 25.6, "lowest_plasma_frequency_eV": 1.6, "highest_plasma_frequency_eV": 3.8, "resistivity_times_mean_free_path_along_best_axis_1e-16_ohm_m2": 15.2, "resistivity_times_mean_free_path_along_worst_axis_1e-16_ohm_m2": 70.0}, "structure": {"cell": {"a": 4.407, "b": 11.757, "c": 14.835}, "sites": [["Sr", "4c", 0, 0.0141, 0.25], ["Sr", "8f", 0, 0.2812, 0.6003], ["Ga", "4a", 0, 0, 0], ["Ga", "4c", 0, 0.3085, 0.25], ["Ga", "8f", 0, 0.43, 0.0927]], "relaxed_in": "r²SCAN", "starting_structure": "a calculated one from the Alexandria database"}, "ground_state": {"method": "r²SCAN", "program": "dft", "energy_above_hull_meV_per_atom": 122, "magnetic_order": "none"}, "notes_on_the_results": {"notes": ["The plasma frequency is 3.80 eV along a, 2.60 along c and 1.60 along b, with a root mean square of 2.81. On their own k-mesh, these sums have 0.53 states per eV and atom at the Fermi level.", "The resistivity times λ is 15.2 × 10⁻¹⁶ Ω m² along a, 27.1 along c and 70.0 along b, with a harmonic mean of 25.6.", "The remaining notes are on the crystal's structure and ground state.", "Another structure of this formula, one from Alexandria in space group Immm, lies 109 meV per atom below the crystal."]}, "run_times": {"this_property": ["r²SCAN single point with band energies, 7 runs (14 atoms, 180 k-points): from 19 s (bands at 50 k-points) to 94 s (bands at 320 k-points) on 16 vCPUs (Intel Xeon), summing to 6.7 min.", "BoltzTraP2, band interpolation and Boltzmann transport, 4 runs (14 atoms): from 2 s (9 bands, 50 irreducible k-points) to 5 s (8 bands, 700 irreducible k-points) on 4 vCPUs (Intel Xeon), summing to 12 s.", "Together these used 1.8 vCPU-hours."]}}